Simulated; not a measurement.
{"formula": "Ca7Rh2Au2", "space_group": "Imm2", "property": "Bader charges", "method": {"name": "r²SCAN, with Bader's analysis of the density", "program": "our DFT code", "known_error": "In our tests on over 100 crystals, our DFT code's and VASP's mean charges of an element differed by 0.01 e in the median, and by about 0.3 e at most, in perchlorates, where our DFT code's match a calculation with all the electrons."}, "notes": ["Sites are numbered by element in the order of the structure's list, and are given only where an element's atoms differ by 0.05 e or more.", "A Bader charge is not an oxidation state: in a salt it's usually smaller, and in an alloy it also counts how the atoms share the space.", "Our own script averages the atoms' charges, and gives any maximum of the density on a bond between two like atoms of a non-metal or metalloid to those atoms.", "Electrons between the atoms, as in an electride, count as an atom's unless the density has a maximum there.", "The values leave out spin–orbit coupling."], "values": {"mean_charges_e": {"Ca": 1.26, "Rh": -2.55, "Au": -1.85}, "charges_of_unlike_sites_e": {"Ca1": 1.29, "Ca2": 1.3, "Ca3": 1.19, "Ca4": 1.27, "Au1": -1.75, "Au2": -1.96}, "mean_basin_volumes_Å3": {"Ca": 16.1, "Rh": 45.7, "Au": 44.0}}, "structure": {"cell": {"a": 4.185, "b": 14.9, "c": 9.356}, "sites": [["Ca", "2a", 0, 0, 0], ["Ca", "4d", 0, 0.1216, 0.4084], ["Ca", "4d", 0, 0.3136, 0.6174], ["Ca", "4d", 0, 0.3588, 0.2428], ["Rh", "4d", 0, 0.2327, 0.9205], ["Au", "2a", 0, 0, 0.6723], ["Au", "2b", 0, 0.5, 0.7412]], "relaxed_in": "r²SCAN", "starting_structure": "a calculated one from the Alexandria database"}, "ground_state": {"method": "r²SCAN", "program": "our DFT code", "energy_above_hull_meV_per_atom": 28, "magnetic_order": "none"}, "run_times": {"this_property": ["Our DFT code, r²SCAN single point with Bader charges (11 atoms, 288 k-points): 53 s on 4 vCPUs (AMD EPYC)."]}}